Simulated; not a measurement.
{"formula": "GdMoO4", "space_group": "I4_1/amd", "property": "effective masses", "method": {"name": "r²SCAN+U without spin–orbit coupling or phonons, as the bare bands' conductivity masses, averaged over each edge's carriers at 300 K", "program": "The DFT code and BoltzTraP2 26.3.1"}, "notes": ["A carrier's mass is the harmonic mean over directions.", "The distance to the next band is the least at one k-point, among the states within 0.1 eV of the edge.", "The masses are averaged over magnetic domains.", "Spin–orbit coupling on its heavy atoms can change the masses markedly.", "The moments are held in their order, which a real crystal may have lost at 300 K. Another order, even of nearly the same energy, can halve or double a heavy mass.", "These masses can depend strongly on the U, and with the same U two codes differed by a quarter in one of our tests. Real carriers in such a crystal may hop as small polarons, which are left out.", "The remaining notes are on the crystal's structure and ground state.", "The gap in r²SCAN+U may be too narrow, but a U on Mo or W can also open a gap in a crystal that is really a metal.", "r²SCAN+U can choose the wrong magnetic order, or give one to a crystal that really has none."], "caution": "Some of these results are doubtful; see the notes after them.", "structure": {"origin_choice": 2, "cell": {"a": 7.276, "c": 6.691}, "sites": [["Gd", "4a", 0, 0.75, 0.125], ["Mo", "4b", 0, 0.25, 0.375], ["O", "16h", 0, 0.0654, 0.189]], "relaxed_in": "r²SCAN+U (U = 2.7 eV on Mo)", "starting_structure": "a guess, made by putting other elements into another crystal's structure, and relaxing or resizing it with learned potentials"}, "values": {"electron_mass_mₑ": 3.1, "electron_masses_by_direction_mₑ": {"in the ab plane": 7.7, "along c": 1.4}, "electron_density_of_states_mass_mₑ": 3.9, "effective_density_of_conduction_states_at_300_K_per_cm3": 1.9e+20, "distance_to_the_next_conduction_band_of_its_spin_eV": 0.1, "hole_mass_mₑ": 3.9, "hole_masses_by_direction_mₑ": {"in the ab plane": 4.4, "along c": 3.1}, "hole_density_of_states_mass_mₑ": 3.5, "effective_density_of_valence_states_at_300_K_per_cm3": 1.7e+20, "distance_to_the_next_valence_band_of_its_spin_eV": 0.22}, "ground_state": {"method": "r²SCAN+U", "program": "dft", "energy_above_hull_meV_per_atom": 116, "magnetic_order": "antiferromagnetic"}, "notes_on_the_results": {"notes": ["The magnetic cell is twice as large as the crystal's primitive cell. That folds the bands, so the next band can be the same one, brought from another wavevector."], "on_the_method": {"known_error": "We have no test on magnets or on bands as narrow as its electrons' and holes', whose masses depend strongly on the functional and the U, and whose real carriers often hop as small polarons."}}, "run_times": {"this_property": ["r²SCAN+U single point with band energies, 5 runs (24 atoms, 108 k-points, spin-polarised): from 19 s (bands at 36 k-points) to 62 s (bands at 320 k-points) on 16 vCPUs (AMD EPYC), summing to 3.8 min.", "BoltzTraP2, band interpolation and Boltzmann transport (24 atoms, 8 bands, 236 irreducible k-points): 6 s on 4 vCPUs (AMD EPYC).", "Together these used 61 vCPU-minutes."]}}